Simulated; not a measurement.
{"formula": "SbS2", "space_group": "C2/m", "property": "point defect", "of": {"defect": "Sb vacancy", "site": ["Sb", "4i", 0.1174, 0, 0.4148]}, "method": {"name": "r²SCAN+rVV10 supercell at one k-point, searched from several starting structures in PBEsol, corrected for its size, and set against HSE06's band edges", "program": "VASP 6.6.1, with our DFT code for the band edges and the permittivity, and pydefect 0.10.1 for the correction"}, "notes": ["Only the nearest neighbours are listed, so longer bonds may be left out.", "The remaining notes are on the crystal's structure and ground state.", "The gap in r²SCAN+rVV10 is typically 20 to 30% too narrow, by our tests."], "structure": {"cell": {"a": 15.302, "b": 3.91, "c": 11.586, "beta": 124.03}, "sites": [["Sb", "4i", 0.1174, 0, 0.4148], ["Sb", "4i", 0.1868, 0, 0.0783], ["S", "4i", 0.168, 0, 0.8527], ["S", "4i", 0.2874, 0, 0.6442], ["S", "4i", 0.4187, 0, 0.4486], ["S", "4i", 0.4686, 0, 0.0597]], "relaxed_in": "r²SCAN+rVV10", "starting_structure": "a calculated one from the Open Quantum Materials Database"}, "values": {"host_band_gap_eV": 1.72, "stable_charges": [1, -1], "transition_levels": [{"charges": "+1/-1", "above_valence_band_eV": 0.61, "below_conduction_band_eV": 1.11}], "formation_energy_with_fermi_level_at_valence_band_top_eV": {"+1": 0.81, "-1": 2.02}, "formation_energy_with_fermi_level_in_mid_gap_eV": 1.16, "growth_for_these_energies": {"favours_the_defect": "most", "chemical_potentials_from_elements_at_0_K_eV": {"Sb": -0.8}, "in_equilibrium_with": ["the phases into which the crystal would decompose, in its place", "elemental S", "solid Sb₂S₃ from the Materials Project"]}}, "ground_state": {"method": "r²SCAN+rVV10", "program": "our DFT code", "energy_above_hull_meV_per_atom": 7, "magnetic_order": "none"}, "notes_on_the_results": {"notes": ["Charges from +3 to −1 were calculated, in a supercell of 48 atoms whose images lie 9.6 Å apart. There, at one mean-value k-point, away from Γ, VASP relaxed 17 defect structures with PBEsol, and then, with r²SCAN+rVV10, the best at each charge that the defect held. A relaxation stops, often at its first step in the second functional, once it is predicted to gain under 4 meV more in the first or 8 meV in the second, and that gain is counted. One that runs out of steps may have up to 50 meV left. The size correction (after Kumagai and Oba) uses a static permittivity taken as 9 to over 200 by axis. In our DFT code's perturbation theory with r²SCAN a polar vibration is too near zero in frequency to fix the permittivity, and that vibration is taken as real and very soft. Of two sites it is on the one that is lowest at a charge of +1, by 0.35 eV in PBEsol. Its other charges were started only there, and on another site its levels may differ.", "Aligned by the mean electrostatic potential, HSE06's valence-band top lies 0.26 eV below r²SCAN+rVV10's, and its conduction-band bottom 0.17 eV above r²SCAN+rVV10's, whose gap is 1.29 eV with the supercell's settings. These values leave out spin–orbit coupling, which narrows the ground state's gap by 0.03 eV. Unless it is said below, a deep level stays put while those edges move, so its depth changes by that edge's shift.", "The level (+1/−1) takes more than one electron at once (negative U), and there the charge 0 lies 0.33 eV higher with its hole self-trapped (and its self-interaction taken out).", "At a charge of +1, one S atom nearby moves 2.1 Å, into the empty site, and then has 2 S at 2.10 Å. At a charge of −1, one S atom nearby moves 1.2 Å, and then has 1 S at 2.03 Å, while one other S atom moves 0.6 Å towards the site.", "These energies put the crystal 7 meV per atom above its competing phases of other formulas, which is within the functional's error, so it is taken as level with them, which narrows the chemical potentials' range or fixes them.", "The following capture's numbers are only for information, and aren't settled, since one of its two states is never stable. At a charge of 0 the defect can capture an electron from the conduction-band bottom, which frees 1.44 eV. The atoms then move, by 3.9 amu^½ Å in mass-weighted distance, and give 0.42 eV to phonons, so the emission peaks at 1.03 eV. Of that relaxation, 0.16 eV is the correction for the cell's size, mostly for the ions' polarisation beyond it. The motion and its forces are only those within the cell. By the forces that set off that motion, the phonons' mean energy is 30 meV, and so the Huang–Rhys factor is 14. That makes the band 0.26 eV wide at half its height in the cold, and 0.36 eV at 300 K. The two states' parabolas cross 0.63 eV up, which is the classical barrier to capture without light. Any error in HSE06's gap passes into these energies. This capture is at the level (0/−1), 0.28 eV above the valence-band top and 1.44 eV below the conduction-band bottom. That isn't among the levels above, since the state at a charge of 0 misses being stable by 0.33 eV where it comes nearest. In that state the hole traps itself. It is shared by two S that were already bonded, and hold 31% and 22% of its orbital. Their bond shortens from 2.03 to 1.97 Å. The first S's bond to Sb, of 2.86 Å, lengthens by 0.27 Å.", "With the Fermi level at the valence-band top, the formation energy is 1.74 eV at a charge of 0. By these runs that charge is never stable."], "on_the_method": {"known_error": "This sort of defect wasn't checked systematically, but donors' levels deeper than 0.1 eV were 0.4 eV from measured ones on average, and anion vacancies' 0.6 eV; formation energies were 0.5 eV off for Schottky and Frenkel pairs, nearly all in halides, and a like calculation of neutral oxygen vacancies was 0.8 eV off."}}, "run_times": {"this_property": ["Our DFT code, r²SCAN single point, 2 runs (12 atoms): 7 s (36 k-points) and 11 s (144 k-points) on 4 vCPUs (AMD EPYC).", "Our DFT code, r²SCAN single point with band energies (12 atoms, 36 k-points, bands at 99 k-points): 7 s on 16 vCPUs (AMD EPYC).", "Our DFT code, r²SCAN single point with band energies, 3 runs (12 atoms, 36 k-points): from 12 s (bands at 29 k-points) to 15 s (bands at 49 k-points) on 4 vCPUs (AMD EPYC), summing to 41 s.", "Our DFT code, HSE06 single point with band energies (12 atoms, 54 k-points, bands at 5 k-points): 75 s on 16 vCPUs (AMD EPYC).", "Our DFT code, r²SCAN single point with band energies (12 atoms, 81 k-points, bands at 4 k-points): 8 s on 4 vCPUs (AMD EPYC).", "Our DFT code, r²SCAN DFPT Γ-point phonons, permittivity and Born charges with their ground state (12 atoms, 54 k-points, further k-points of its own for the field's response): 2.3 min on 4 vCPUs (AMD EPYC).", "Our DFT code, r²SCAN DFPT Γ-point phonons with their ground state (12 atoms, 216 k-points): 6 s on one H100 GPU.", "pydefect, finite-size charge corrections, 43 runs: 2 to 4 s each on 4 vCPUs, summing to 1.7 min.", "Its runs, timed or not, include those on the perfect crystal, and any on an element, but not those behind its hull of competing phases."]}}